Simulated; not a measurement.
{"formula": "Cu2NiS3", "space_group": "Imm2", "property": "plasma frequency and Fermi velocity", "method": {"name": "r²SCAN", "program": "The DFT code and BoltzTraP2 26.3.1", "known_error": "In our tests on 28 metals, its plasma frequencies missed the measured ones by 13% in the median and were mostly too high, most of all in the magnets Fe and FeSn, at 1.7 and 2.6 times the measured."}, "notes": ["BoltzTraP2 interpolated the bands from 854 irreducible k-points. The sums over the Fermi surface are at 300 K, without spin–orbit coupling, averaged over magnetic domains. The plasma frequency is Drude's, unscreened. All electrons are taken to have one mean free path λ, which isn't calculated. Correlations that make electrons heavier are left out.", "These are the figures of the magnetic order that is given, and can change much with that order.", "The remaining notes are on the crystal's structure and ground state.", "Without a U, r²SCAN can turn an insulating sulfide or selenide with moments into a metal, as r²SCAN did GaV₄S₈ in our tests, though most such metals had no gap in HSE06 either.", "r²SCAN can give a metal moments that are too large, or that the real one lacks, and can choose the wrong order."], "caution": "The crystal's structure or ground state is in some doubt; see the notes after the results.", "values": {"plasma_frequency_eV": 2.9, "rms_fermi_velocity_1e5_m_per_s": 2.8, "resistivity_times_mean_free_path_1e-16_ohm_m2": 17.9, "lowest_plasma_frequency_eV": 2.44, "highest_plasma_frequency_eV": 3.12, "resistivity_times_mean_free_path_along_best_axis_1e-16_ohm_m2": 16.6, "resistivity_times_mean_free_path_along_worst_axis_1e-16_ohm_m2": 20.5}, "structure": {"cell": {"a": 3.628, "b": 10.806, "c": 5.186}, "sites": [["Cu", "4d", 0, 0.3322, 0], ["Ni", "2a", 0, 0, 0.0056], ["S", "2b", 0, 0.5, 0.7393], ["S", "4d", 0, 0.1614, 0.7553]], "relaxed_in": "r²SCAN", "starting_structure": "a calculated one from the Alexandria database"}, "ground_state": {"method": "r²SCAN", "program": "dft", "energy_above_hull_meV_per_atom": 22, "magnetic_order": "antiferromagnetic"}, "notes_on_the_results": {"notes": ["The plasma frequency is 3.12 eV along b, 3.10 along a and 2.44 along c, with a root mean square of 2.90. On their own k-mesh, these sums have 0.70 states per eV and atom at the Fermi level.", "The resistivity times λ is 16.6 × 10⁻¹⁶ Ω m² along b, 17.0 along a and 20.5 along c, with a harmonic mean of 17.9.", "The remaining notes are on the crystal's structure and ground state.", "In its magnetic order, a distortion strains the crystal by up to 0.3%, which is averaged out in the structure that is given."]}, "run_times": {"this_property": ["r²SCAN single point with band energies, 6 runs (12 atoms, 480 k-points, spin-polarised): from 40 s (bands at 262 k-points) to 86 s (bands at 427 k-points) on 16 vCPUs, summing to 5.5 min.", "BoltzTraP2, band interpolation and Boltzmann transport, 3 runs (12 atoms, 20 bands): from 4 s (112 irreducible k-points) to 7 s (854 irreducible k-points) on 4 vCPUs (Intel Xeon), summing to 15 s.", "Together these used 88 vCPU-minutes."]}}